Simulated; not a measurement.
{"formula": "TiGe2", "space_group": "P6_222", "property": "Raman spectrum", "method": {"name": "harmonic modes at Γ, from force constants by perturbation theory in r²SCAN", "program": "The DFT code, with our own scripts for the modes and their symmetries", "known_error": "In our tests on 8 metals, half of 23 measured Raman lines were met within 2.1%, but three were 13 to 15% off."}, "notes": ["Only a few kinds of bond are examined in naming a mode's motion, so it may also stretch others.", "The lines' areas aren't calculated.", "The k-points can move a metal's low modes far: in our tests a denser mesh raised one by half in one metal, and made a large imaginary one real in another."], "caution": "Some of these results are doubtful; see the notes after them.", "structure": {"cell": {"a": 4.918, "c": 6.782}, "sites": [["Ti", "3c", 0.5, 0, 0], ["Ge", "6i", 0.1661, 0.3322, 0]], "relaxed_in": "r²SCAN", "starting_structure": "a calculated one from the Alexandria database"}, "values": {"lines_allowed_by_symmetry": 9, "strongest_line_cm-1": null, "strongest_line_percent_of_area": null, "strongest_line_efficiency_1e-9_per_cm_per_sr": null, "total_efficiency_1e-9_per_cm_per_sr": null, "lines": [{"frequency_cm-1": 125, "symmetry": "E1", "kinetic_energy_and_motion": "Ge 93%"}, {"frequency_cm-1": 135, "symmetry": "E2", "kinetic_energy_and_motion": "Ge 97%; stretches Ge–Ge"}, {"frequency_cm-1": 146, "symmetry": "E1", "kinetic_energy_and_motion": "Ge 88%"}, {"frequency_cm-1": 185, "symmetry": "A1", "kinetic_energy_and_motion": "Ge 100%; stretches Ge–Ge"}, {"frequency_cm-1": 187, "symmetry": "E2", "kinetic_energy_and_motion": "Ge 86%; stretches Ge–Ge and Ti–Ge"}, {"frequency_cm-1": 211, "symmetry": "E2", "kinetic_energy_and_motion": "Ge 93%; stretches Ge–Ge"}, {"frequency_cm-1": 236, "symmetry": "E1", "kinetic_energy_and_motion": "Ti 92%; stretches Ti–Ge"}, {"frequency_cm-1": 240, "symmetry": "E1", "kinetic_energy_and_motion": "Ti 64%, Ge 36%; stretches Ti–Ge"}, {"frequency_cm-1": 267, "symmetry": "E2", "kinetic_energy_and_motion": "Ti 76%, Ge 24%; stretches Ti–Ge"}], "optical_modes_by_where_symmetry_allows_them": {"Raman": "A1 + 4E2", "infrared": "2A2", "Raman and infrared": "4E1", "neither Raman nor infrared": "3B1 + 2B2"}}, "ground_state": {"method": "r²SCAN", "program": "dft", "energy_above_hull_meV_per_atom": 62, "magnetic_order": "none"}, "notes_on_the_results": {"notes": ["In r²SCAN the crystal has no gap, so any laser would be in resonance.", "A separate calculation of its harmonic spectrum, by frozen waves, found no imaginary mode at its own wavevectors.", "The remaining notes are on the crystal's structure and ground state.", "Another structure of this formula, one built by analogy with a form of HfGe₂, in space group Cmcm, lies 24 meV per atom below the crystal.", "Another structure of this formula, one from the Materials Project in space group Fddd, lies 14 meV per atom below the crystal."]}, "run_times": {"this_property": ["r²SCAN DFPT Γ-point phonons with their ground state (9 atoms, 800 k-points): 8.5 min on 16 vCPUs (AMD EPYC)."]}}